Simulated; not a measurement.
{"formula": "Ni3Al", "space_group": "Pm-3m", "property": "relaxed structure and ground state", "method": {"name": "B3LYP", "program": "dft", "in_general": "The crystal is relaxed with density functional theory in a plane-wave PAW code, using B3LYP, a hybrid functional that was fitted to molecules, with a fifth of exact exchange, with spin. DFT starts from a learned potential's guess (PET-MAD or PET-OMat) where that lies near the starting structure, and from the starting structure too where the guess goes far. A few collinear magnetic orders are tried wherever a moment survives, and the relaxation keeps the starting symmetry unless such an order lowers it. All this is at 0 K, for perfectly ordered crystals, without zero-point energy, spin–orbit coupling, a Hubbard U or long-range dispersion forces. Here r²SCAN relaxes each crystal first and searches its magnetic orders. B3LYP then relaxes it again on a coarser k-mesh, and its energy is corrected to the usual mesh by the change that r²SCAN shows between the two. In HSE06, where we tested it, that leaves an error of about 2 meV per atom in an insulator, and up to 20 in a metal. Where both functionals give a crystal no moments and a gap of over 0.15 eV, and r²SCAN shows that the coarser mesh displaces its structure, that is corrected in the same way.", "caveats": ["Elemental Ni's magnetic order and energy are in doubt, since its d orbitals have several states. In our tests in HSE06, a ferromagnet of lower symmetry lay 0.05 eV per atom below the cubic one that was compared.", "In a magnetic alloy or element, B3LYP has several states of the d orbitals, and one of lower symmetry may lie below this one. In our tests in HSE06 one did in four of eight such metals, by 0.04 to 0.21 eV per atom."]}, "notes": ["In a magnetic alloy or element, B3LYP has several states of the d orbitals, and one of lower symmetry may lie below this one. In our tests in HSE06 one did in four of eight such metals, by 0.04 to 0.21 eV per atom.", "B3LYP began from r²SCAN's result, and ran on a coarser k-mesh. Its energy is corrected to the usual mesh by the change that r²SCAN shows between the two, which in a metal leaves it uncertain by 5 to 20 meV per atom.", "Elemental Ni's magnetic order and energy are in doubt, since its d orbitals have several states. In our tests in HSE06, a ferromagnet of lower symmetry lay 0.05 eV per atom below the cubic one that was compared."], "values": {"volume_Å3_per_atom": 11.42, "density_g_per_cm3": 7.38, "formation_energy_eV_per_atom": -0.489, "band_gap_eV": 0.0, "magnetic_order": "ferromagnetic", "net_spin_moment_μB_per_formula_unit": 1.03, "largest_atomic_spin_moment_μB": 0.46}, "structure": {"cell": {"a": 3.575}, "sites": [["Ni", "3c", 0, 0.5, 0.5], ["Al", "1a", 0, 0, 0]], "relaxed_in": "B3LYP", "starting_structure": "a calculated one from the Materials Project", "before_relaxation": {"space_group": "Pm-3m", "cell": {"a": 3.523}, "sites": [["Ni", "3c", 0, 0.5, 0.5], ["Al", "1a", 0, 0, 0]]}}, "notes_on_the_results": {"notes": ["Relaxed Ni₃Al: space group Pm-3m, 4 atoms in the primitive cell, 11.42 Å³ per atom, 7.38 g/cm³", "Neighbours: Ni has 8 Ni at 2.53 Å and 4 Al at 2.53 Å [cuboctahedron]. Al has 12 Ni at 2.53 Å [cuboctahedron]. The shortest Al–Al distance is 3.58 Å.", "Formation energy: −0.489 eV per atom, from ferromagnetic fcc Ni (space group Fm-3m) and fcc Al (space group Fm-3m).", "Magnetism: ferromagnetic, with a net moment of 1.03 μB per formula unit (μ₀M = 0.264 T). The moments within atomic spheres, whose radii are about 0.4 of each atom's shortest bond and so grow with it, are Ni 0.46, Al −0.06 μB. This order is the lowest that a search in r²SCAN found from eight collinear starts. In r²SCAN itself, the state without moments lies 27 meV per Ni above parallel spins.", "r²SCAN had relaxed the crystal to 10.96 Å³ per atom.", "Band gap (B3LYP): none, so it is a metal."]}, "run_times": {"this_calculation": ["r²SCAN single point, 12 runs: from 4 s (4 atoms, 256 k-points, spin-polarised) to 2.6 min (8 atoms, 432 k-points, spin-polarised, light settings) on 4 vCPUs, summing to 5.9 min.", "r²SCAN single point (16 atoms, 256 k-points, spin-polarised, light settings): 8 s on 16 vCPUs (Intel Xeon).", "r²SCAN relaxation, 2 runs (4 atoms, 4 steps): 14 s (864 k-points, spin-polarised) and 21 s (4,394 k-points) on 4 vCPUs (Intel Xeon).", "r²SCAN relaxation (4 atoms, 4,394 k-points, spin-polarised, 3 steps): 27 s on 16 vCPUs (Intel Xeon).", "B3LYP single point, 3 runs (4 atoms, 500 k-points): from 16 s to 61 s (spin-polarised) on 16 vCPUs, summing to 2.2 min.", "B3LYP relaxation (4 atoms, 500 k-points, spin-polarised, 5 steps): 2.1 min on 16 vCPUs (Intel Xeon).", "Together these used 1.7 vCPU-hours."]}}